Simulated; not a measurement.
{"formula": "CaV2O6", "space_group": "C2/m", "property": "the electronic and static permittivities, Born charges and optical vibrations at Γ", "method": {"name": "the dielectric response, starting from the crystal as relaxed in B3LYP", "program": "our DFT code", "run_in": "B3LYP", "as_run": ["Our DFT code calculated the response to a field and the vibrations at Γ by perturbation theory in B3LYP, for the relaxed crystal. The force constants come from a coarser k-mesh than usual, and are corrected by the change that r²SCAN shows between the two."], "by_quantity": ["birefringence: B3LYP, of the electrons alone, at long wavelengths; in size", "refractive index: B3LYP, of the electrons alone, at long wavelengths"], "in_general": "Perturbation theory gives the electronic permittivity and, except in most magnets, the Born charges. Where it can't take the ground state's functional, another stands in. Harmonic vibrations give the ions' part. Against measurements, r²SCAN's electronic permittivity was typically 5% off (HSE06's 2%), at worst 31% high or 66% low, and the top frequency 3%. Across 120 crystals, r²SCAN's static permittivity was typically 4% off below 20, and 21% above. Our DFT code gives the electrons' response and force constants. A repeat uses VASP. Our own scripts take slopes where runs give only forces or Berry phases, impose symmetry and sum rules, find the modes, and apply Gonze and Lee's formulas."}, "notes": ["Our DFT code calculated the response to a field and the vibrations at Γ by perturbation theory in B3LYP, for the relaxed crystal. The force constants come from a coarser k-mesh than usual, and are corrected by the change that r²SCAN shows between the two."], "values": {"electronic_permittivity": 3.31, "static_permittivity": 10.4, "refractive_index": 1.819, "birefringence": 0.209, "lowest_optical_vibration_at_Γ_in_cm⁻¹": 77, "highest_vibration_at_Γ_without_the_longitudinal_shift_in_cm⁻¹": 1024, "highest_vibration_at_Γ_with_the_longitudinal_shift_in_cm⁻¹": 1073}, "structure": {"cell": {"a": 10.857, "b": 3.652, "c": 7.185, "beta": 100.27}, "sites": [["Ca", "2a", 0, 0, 0], ["V", "4i", 0.2557, 0, 0.6777], ["O", "4i", 0.1326, 0, 0.7751], ["O", "4i", 0.2366, 0, 0.3971], ["O", "4i", 0.384, 0, 0.8459]], "relaxed_in": "B3LYP", "starting_structure": "a calculated one from the Materials Project"}, "notes_on_the_results": {"notes": ["Electronic permittivity ε∞, with the ions held: 3.72 along b, and from 2.96 to 3.25 in the plane of a and c, with a mean of 3.31. Well below the gap and above the vibrations, the mean gives a refractive index of 1.819, and the birefringence is 0.209.", "Born charges in e, as means over directions: Ca +2.98 (principal values +2.41, +3.17 and +3.36), V +4.19 (principal values +3.17, +3.72 and +5.67), O1 −1.48 (principal values −3.09, −0.80 and −0.55), O2 −2.29 (principal values −4.62, −1.87 and −0.37), O3 −1.91 (principal values −3.56, −1.46 and −0.71).", "Static permittivity, with the ions free and the cell held: 16.0 along b, and from 6.47 to 8.65 in the plane of a and c, with a mean of 10.4. Of the 7.06 that the ions add to the mean, 1.82 comes from the vibration at 322 cm⁻¹ (kinetic energy 76% O and 17% Ca), 1.38 from that at 201 cm⁻¹ (80% Ca and 16% O) and 1.19 from that at 465 cm⁻¹ (93% O). The lowest vibration that adds 0.1 or more is at 132 cm⁻¹ (97% O), and adds 0.14. The polar vibrations' mean frequency, weighted by what each adds and taken over inverse squares, is 270 cm⁻¹.", "Optical vibrations at Γ, without the longitudinal shift, run from 77 to 1024 cm⁻¹, and number 24. The lowest one's kinetic energy is 80% O and 20% V, and the highest one's 80% O and 20% V. With the field that a long polar wave brings, the highest frequency in any direction is 1073 cm⁻¹, and that vibration's kinetic energy is 73% O and 27% V."]}, "run_times": {"this_calculation": ["Our DFT code, B3LYP DFPT Γ-point phonons with their ground state (9 atoms, 45 k-points): 10 min on 16 vCPUs (Intel Xeon).", "Our DFT code, r²SCAN DFPT Γ-point phonons with their ground state, 2 runs (9 atoms): 8 s (45 k-points) and 11 s (80 k-points) on 16 vCPUs.", "Our DFT code, B3LYP single point (9 atoms, 25 k-points): 6 s on 16 vCPUs (Intel Xeon).", "Our DFT code, B3LYP DFPT permittivity and Born charges with their ground state (9 atoms, 25 k-points): 4.0 min on 16 vCPUs (Intel Xeon).", "Together these used 3.8 vCPU-hours."]}}